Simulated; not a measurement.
{"formula": "MgCd2ZnTe4", "space_group": "I-4", "property": "point defect", "of": {"defect": "F on Te's site"}, "method": {"name": "HSE06 supercell at one k-point, with the atoms held where r²SCAN+rVV10 left them after a search in PBEsol, and corrected for its size", "program": "VASP 6.6.1, with our DFT code for the band gap and the permittivities, and pydefect 0.10.1 for the correction", "known_error": "Twenty donors' levels were 0.13 eV from measured ones on average, but the eight deeper than 0.1 eV were 0.3 off and the worst 1.2."}, "notes": ["Charges from +1 to −3 were calculated, in a supercell of 48 atoms whose images lie 11.9 Å apart. There, at one mean-value k-point, away from Γ, VASP relaxed 20 defect structures with PBEsol, and then, with r²SCAN+rVV10, the best at each charge that the defect held. A relaxation stops, often at its first step in the second functional, once it is predicted to gain under 4 meV more in the first or 8 meV in the second, and that gain is counted. One that runs out of steps may have up to 50 meV left. The size correction (after Kumagai and Oba) uses a static permittivity of 9.5 to 9.6 by axis.", "Only the nearest neighbours are listed, so longer bonds may be left out.", "The remaining notes are on the crystal's structure and ground state.", "The gap in r²SCAN+rVV10 is typically 20 to 30% too narrow, by our tests.", "With spin–orbit coupling a gap in r²SCAN+rVV10 is usually too narrow, so it needn't be nearer the real one than the gap without."], "values": {"host_band_gap_eV": 2.14, "stable_charges": [1, -1], "transition_levels": [{"charges": "+1/-1", "above_valence_band_eV": 1.5, "below_conduction_band_eV": 0.64}]}, "structure": {"cell": {"a": 6.387, "c": 12.766}, "sites": [["Mg", "2a", 0, 0, 0], ["Cd", "2b", 0, 0, 0.5], ["Cd", "2c", 0, 0.5, 0.25], ["Zn", "2d", 0, 0.5, 0.75], ["Te", "8g", 0.2345, 0.2593, 0.8711]], "relaxed_in": "r²SCAN+rVV10", "starting_structure": "a calculated one from the Open Quantum Materials Database"}, "ground_state": {"method": "r²SCAN+rVV10", "program": "our DFT code", "energy_above_hull_meV_per_atom": 8, "magnetic_order": "none"}, "notes_on_the_results": {"notes": ["VASP then ran HSE06 on three of the defect's structures and on the perfect cell, with the atoms held. Those are the states that were stable in r²SCAN or might become so, and the hybrid hasn't tested any other charge. The valence-band top is the perfect cell's highest level, moved by r²SCAN's step from its k-point to the true top, and the gap of 2.1 eV is HSE06's by our DFT code. These values leave out spin–orbit coupling, which narrows the ground state's gap by 0.26 eV.", "As the Fermi level rises through the gap, the defect's charge goes from +1 to −1. (+1/−1) lies 1.50 eV above the valence-band top and 0.64 eV below the conduction-band bottom. It takes more than one electron at once (negative U), and there the charge 0 lies 0.45 eV higher.", "Counting from the valence-band top, the study from r²SCAN+rVV10's energies, in the same gap, has (+1/−1) at 1.30 eV.", "At a charge of +1, it has 1 Mg at 1.88 Å and 1 Zn at 2.06 Å, where Te had 1 Zn at 2.64 Å, 1 Mg at 2.77 Å and 2 Cd at 2.82 Å (of which 2 Cd are now 3.99 to 4.19 Å away), and lies 0.9 Å off the site. At a charge of −1, it has 1 Mg at 1.88 Å and 1 Zn at 2.04 Å, where Te had 1 Zn at 2.64 Å, 1 Mg at 2.77 Å and 2 Cd at 2.82 Å (of which 2 Cd are now 3.24 to 3.36 Å away), and lies 1.3 Å off the site, and 2 Cd atoms have moved 0.8 to 0.9 Å towards the defect's site."]}, "run_times": {"this_property": ["Our DFT code, r²SCAN single point, 2 runs (8 atoms): 14 s (128 k-points) and 20 s (32 k-points) on 4 vCPUs.", "Our DFT code, r²SCAN single point with band energies (8 atoms, 32 k-points, bands at 49 k-points): 5 s on 16 vCPUs (AMD EPYC).", "Our DFT code, r²SCAN single point with band energies, 2 runs (8 atoms): 6 s (75 k-points, bands at 4 k-points) and 12 s (32 k-points, bands at 13 k-points) on 4 vCPUs.", "Our DFT code, HSE06 single point with band energies (8 atoms, 32 k-points, bands at 1 k-point): 43 s on 16 vCPUs (Intel Xeon).", "Our DFT code, r²SCAN DFPT Γ-point phonons, permittivity and Born charges with their ground state (8 atoms, 75 k-points, 7×7×7 k-mesh for the density and further k-points of its own for the field's response): 3.4 min on 4 vCPUs (Intel Xeon 6975P-C).", "pydefect, finite-size charge corrections, 23 runs: 1 to 3 s each on 4 vCPUs (Intel Xeon), summing to 45 s.", "Its runs, timed or not, include those on the perfect crystal, and the semilocal search for the defect's structures."]}}